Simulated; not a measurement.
{"formula": "InSe", "space_group": "R3m", "property": "Bader charges", "method": {"name": "r²SCAN+rVV10, with Bader's analysis of the density", "program": "our DFT code", "known_error": "In our tests on over 100 crystals, our DFT code's and VASP's mean charges of an element differed by 0.01 e in the median, and by about 0.3 e at most, in perchlorates, where our DFT code's match a calculation with all the electrons."}, "notes": ["A Bader charge is not an oxidation state: in a salt it's usually smaller, and in an alloy it also counts how the atoms share the space.", "Our own script averages the atoms' charges, and gives any maximum of the density on a bond between two like atoms of a non-metal or metalloid to those atoms."], "caution": "The crystal's structure or ground state is in some doubt; see the notes after the results.", "values": {"mean_charges_e": {"In": 0.76, "Se": -0.76}, "mean_basin_volumes_Å3": {"In": 24.6, "Se": 34.3}}, "structure": {"cell": {"a": 4.019, "c": 25.252}, "sites": [["In", "3a", 0, 0, 0], ["In", "3a", 0, 0, 0.1103], ["Se", "3a", 0, 0, 0.2832], ["Se", "3a", 0, 0, 0.4938]], "relaxed_in": "r²SCAN+rVV10", "starting_structure": "a calculated one from the Materials Project"}, "ground_state": {"method": "r²SCAN+rVV10", "program": "our DFT code", "energy_above_hull_meV_per_atom": 0, "magnetic_order": "none"}, "notes_on_the_results": {"notes": ["The remaining notes are on the crystal's structure and ground state.", "At its size, the gap in r²SCAN+rVV10 is typically 20 to 40% too narrow, by our tests, and can be under half the real one."]}, "run_times": {"this_property": ["Our DFT code, r²SCAN+rVV10 single point with Bader charges (4 atoms, 392 k-points): 18 s on 4 vCPUs (AMD EPYC)."]}}